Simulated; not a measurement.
{"formula": "Rb2ZnGeCl6", "space_group": "R-3", "property": "band gap", "method": {"name": "HSE06, without phonons or spin–orbit coupling, but for the values that name the coupling", "program": "dft", "known_error": "In our tests on 31 oxides and halides of Zn, Cd, Ga, In, Ge, Sn or Sb, HSE06's gap was nearly always narrower than the measured one, by 0.55 eV on average."}, "notes": ["HSE06's band edges were sought on its k-mesh, at points where the ground state's bands lie at or near their edges, and where its own levels pointed to a narrower gap. So a place that symmetry doesn't fix is usually taken from those bands, and is only rough.", "Coordinates of k are in the reciprocal axes of the conventional cell."], "structure": {"cell": {"a": 7.15, "c": 17.446}, "sites": [["Rb", "6c", 0, 0, 0.25], ["Zn", "3a", 0, 0, 0], ["Ge", "3b", 0, 0, 0.5], ["Cl", "18f", 0.011, 0.4857, 0.7474]], "relaxed_in": "r²SCAN+rVV10", "starting_structure": "a calculated one from the Alexandria database"}, "values": {"band_gap_eV": 2.72, "gap_type": "indirect", "valence_top_at": "zone-boundary point k = (0, 0.5, 1)", "conduction_bottom_at": "zone-boundary point k = (0.5, 0, 0.5)", "least_direct_gap_eV": 3.61, "least_direct_gap_at": "near k = (0.41, 0.13, 0.64)", "band_gap_with_spin_orbit_eV": 2.72}, "ground_state": {"method": "r²SCAN+rVV10", "program": "dft", "energy_above_hull_meV_per_atom": 40, "band_gap_eV": 2.1, "magnetic_order": "none"}, "notes_on_the_results": {"notes": ["Spin–orbit coupling doesn't change the gap in r²SCAN on this structure, and so is taken not to change HSE06's.", "The remaining notes are on the crystal's structure and ground state.", "The crystal's relaxation began in space group R3 with 10 atoms in the primitive cell, and ended within 0.03 Å of the higher symmetry of space group R-3."]}, "run_times": {"this_property": ["HSE06 single point with band energies (10 atoms, 50 k-points, bands at 3 k-points): 33 s on 16 vCPUs (Intel Xeon).", "r²SCAN single point, 2 runs (10 atoms): 8 s (50 k-points) and 13 s (162 k-points) on 4 vCPUs (Intel Xeon).", "r²SCAN single point with band energies, 4 runs (10 atoms, 50 k-points): from 10 s (bands at 15 k-points) to 12 s (bands at 30 k-points) on 4 vCPUs, summing to 44 s.", "r²SCAN+SOC single point with band energies (10 atoms, 50 k-points, with a search for the band edges over many further k-points): 23 s on 16 vCPUs (Intel Xeon).", "Together these used 19 vCPU-minutes.", "Of these, the runs added for a study of the band edges with spin–orbit coupling (methods run: r²SCAN, r²SCAN+SOC) used 10 vCPU-minutes.", "A calculation may also rest on runs that weren't added for it."]}}